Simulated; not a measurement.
{"formula": "LaPdAl3", "space_group": "I-4m2", "property": "Bader charges", "method": {"name": "r²SCAN, with Bader's analysis of the density", "program": "our DFT code", "known_error": "In our tests on over 100 crystals, our DFT code's and VASP's mean charges of an element differed by 0.01 e in the median, and by about 0.3 e at most, in perchlorates, where our DFT code's match a calculation with all the electrons."}, "notes": ["A Bader charge is not an oxidation state: in a salt it's usually smaller, and in an alloy it also counts how the atoms share the space.", "Our own script averages the atoms' charges, and gives any maximum of the density on a bond between two like atoms of a non-metal or metalloid to those atoms.", "Electrons between the atoms, as in an electride, count as an atom's unless the density has a maximum there."], "values": {"mean_charges_e": {"La": 1.44, "Pd": -1.88, "Al": 0.15}, "mean_basin_volumes_Å3": {"La": 23.0, "Pd": 27.2, "Al": 17.2}}, "structure": {"cell": {"a": 4.314, "c": 10.943}, "sites": [["La", "2a", 0, 0, 0], ["Pd", "2c", 0, 0.5, 0.25], ["Al", "2d", 0, 0.5, 0.75], ["Al", "4e", 0, 0, 0.3802]], "relaxed_in": "r²SCAN", "starting_structure": "a guess, made by putting other elements into another crystal's structure, and relaxing or resizing it with learned potentials"}, "ground_state": {"method": "r²SCAN", "program": "our DFT code", "energy_above_hull_meV_per_atom": 75, "magnetic_order": "none"}, "notes_on_the_results": {"notes": ["The remaining notes are on the crystal's structure and ground state.", "The crystal lies 75 meV per atom above another structure of this formula, one from Alexandria in space group I4mm."]}, "run_times": {"this_property": ["Our DFT code, r²SCAN single point with Bader charges (5 atoms, 864 k-points): 17 s on 4 vCPUs (Intel Xeon)."]}}